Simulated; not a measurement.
{"formula": "Ba4AuSe3", "space_group": "Pm-3m", "property": "orbital make-up of the electronic states", "method": {"name": "r²SCAN+rVV10, with Löwdin's projections of the states", "program": "our DFT code", "known_error": "In our tests on 61 crystals, our DFT code and VASP agreed within 0.05 eV on a centre and 1 point on a share nine times in ten, but another choice of orbitals often changes a share by 10 to 60% of itself, and typically moves a centre by 0.1 eV, or by 0.3 for an early metal's d and 0.7 for a metal's p."}, "notes": ["Our DFT code projects the states on free atoms' orbitals, made orthogonal by Löwdin's method, and our own script averages over energy, so counts and shares are approximate.", "A shell's centre is the mean energy of the middle 80% of its filled states, over all its element's atoms, and its marks are the means around their 10% and 90% points. Its count includes its share of the bonds, so a formally empty shell has one too.", "Energies are from the Fermi level, and states are counted down to −12 eV, or −17 for Ba 5p and Se 4p. A shell may have gaps between its marks, so its centre is a mean and needn't be a level. Weight in a distant band can pull a mark far out, and the centre too.", "Densities of states are of both spins, and are converged to about 5%, except beside narrow peaks and in dips. Those at the Fermi level are averaged over about 0.1 eV, so beside a steep edge they take in its tail.", "The rest of the states lies in shells that aren't named, such as most elements' outer s, or in no orbital, as between the atoms. Most metals' empty p shells aren't projected on, so their neighbours' counts and shares take in part of that weight.", "The empty d shell of Ba is projected on for the shares, and not for the counts.", "The d shell of Ba is wide enough to take in part of the neighbours' states, so its weight at the Fermi level can be too high.", "These states are calculated without spin–orbit coupling, which would split Au 5d, Ba 5p and Se 4p.", "The remaining notes are on the crystal's structure and ground state.", "r²SCAN+rVV10 can give a metal moments that are too large, or that the real one lacks, and can choose the wrong order."], "structure": {"cell": {"a": 6.616}, "sites": [["Ba", "1a", 0, 0, 0], ["Ba", "3c", 0, 0.5, 0.5], ["Au", "1b", 0.5, 0.5, 0.5], ["Se", "3d", 0.5, 0, 0]], "relaxed_in": "r²SCAN+rVV10", "starting_structure": "a calculated one from the Alexandria database"}, "values": {"filled_shells": {"Ba 5p": {"electrons_per_atom": 6.0, "centre_eV": -14.32, "lower_mark_eV": -14.8, "upper_mark_eV": -13.6}, "Au 5d": {"electrons_per_atom": 9.9, "centre_eV": -4.98, "lower_mark_eV": -5.1, "upper_mark_eV": -4.9}, "Se 4p": {"electrons_per_atom": 5.5, "centre_eV": -3.19, "lower_mark_eV": -3.8, "upper_mark_eV": -2.7}}, "states_at_the_fermi_level_per_eV_per_atom": 0.33, "mean_states_per_eV_per_atom_in_ranges_from_the_fermi_level": {"−1.5 to 0 eV": 0.083, "−0.3 to 0 eV": 0.36, "0 to 0.3 eV": 0.54, "0 to 1.5 eV": 0.55}, "shares_at_the_fermi_level_percent": {"Ba 5d": 65, "Se 4p": 3, "Au 5d": 1, "the rest": 30}, "states_at_the_fermi_level_per_eV_per_atom_of_its_element": {"Ba 5d": 0.43, "Au 5d": 0.022, "Se 4p": 0.029}}, "ground_state": {"method": "r²SCAN+rVV10", "program": "our DFT code", "energy_above_hull_meV_per_atom": 90, "magnetic_order": "ferromagnetic", "kind_of_order_is_decided_in_this_method": false}, "notes_on_the_results": {"notes": ["Within 1.5 eV of the Fermi level the density of states, per eV and atom and averaged over about 0.1 eV, is highest (1.08) at +0.45 eV. It stays above half of that from +0.18 to +0.72 eV. Unaveraged, it is under 0.002, as in a gap or a very light band, from about −2.42 to −0.47 eV."]}, "run_times": {"this_property": ["Our DFT code, r²SCAN+rVV10 single point with density of states, 2 runs (8 atoms, 6×6×6 k-mesh, 10×10×10 k-mesh for the density of states, spin-polarised): 35 to 41 s each on 16 vCPUs (Intel Xeon).", "Of these, the runs added for the analysis of the shells (methods run: r²SCAN+rVV10) used 9.3 vCPU-minutes.", "Of these, the runs added for the analysis of the Fermi level (methods run: r²SCAN+rVV10) used 11 vCPU-minutes.", "A calculation may also rest on runs that weren't added for it."]}}